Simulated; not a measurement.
{"formula": "Mo3Si", "space_group": "Pm-3n", "property": "core-level shift in X-ray photoemission", "of": {"line": "Mo 3d", "reference": "molybdenum, in space group 229"}, "method": {"name": "r²SCAN without spin–orbit coupling, with a core electron lifted to the Fermi level on one atom in a supercell of 32 atoms, and the valence electrons relaxed (ΔSCF). Our own script subtracts the reference crystal's result", "program": "VASP 6.6.1", "known_error": "In our tests on 43 lines of metals it missed the measured shifts by 0.3 eV on average, and Pd's and Pt's in intermetallics were about 0.6 too high."}, "notes": ["A positive shift is a higher binding energy than the reference's. The initial-state part is from the level's depth in the ground state, and the screening part is positive where the hole is screened less well than in the reference. Satellites, vibrations and surfaces are left out.", "The level's depth is from the crystal's own cell, and the screening part from two runs of the supercell with the same settings, with the hole and without. There the hole's atom is a species of its own, and the others may have softer PAW files.", "The reference was calculated at its measured structure."], "values": {"binding_energy_from_the_fermi_level_eV": 227.71, "binding_energy_shift_eV": -0.19, "initial_state_part_eV": -0.1, "screening_part_eV": -0.09, "counted_from": "the Fermi level", "reference_counted_from": "the Fermi level"}, "structure": {"cell": {"a": 4.885}, "sites": [["Mo", "6c", 0.25, 0, 0.5], ["Si", "2a", 0, 0, 0]], "relaxed_in": "r²SCAN", "starting_structure": "a measured one from the Crystallography Open Database"}, "ground_state": {"method": "r²SCAN", "program": "our DFT code", "energy_above_hull_meV_per_atom": 0, "magnetic_order": "none"}, "run_times": {"this_property": ["VASP, r²SCAN ground state with its core levels, 2 runs: 26 s (1 atom, 24×24×24 k-mesh) and 31 s (8 atoms, 686 k-points) on 16 vCPUs (AMD EPYC).", "VASP, r²SCAN ΔSCF core-level binding energy from a ground state and a core-hole run, 2 runs (4×4×4 k-mesh): 4.3 min (27 atoms) and 5.6 min (32 atoms) on 16 vCPUs (AMD EPYC).", "Together these used 2.9 vCPU-hours.", "Its runs, timed or not, include those on its reference."]}}